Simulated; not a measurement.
{"formula": "Ge5Si11", "space_group": "Cm", "property": "point defect", "of": {"defect": "Sn on Ge's site", "site": ["Ge", "2a", 0.8702, 0, 0.0582]}, "method": {"name": "HSE06 supercell at one k-point, with the atoms held where r²SCAN left them after a search in PBEsol, and corrected for its size", "program": "VASP 6.6.1, with our DFT code for the band gap and the permittivities, and pydefect 0.10.1 for the correction"}, "notes": ["VASP then ran HSE06 on one of the defect's structures and on the perfect cell, with the atoms held. Those are the states that were stable in r²SCAN or might become so, and the hybrid hasn't tested any other charge. The valence-band top is the perfect cell's highest level, moved by r²SCAN's step from its k-point to the true top, and the gap of 1.0 eV is HSE06's by our DFT code.", "An electron that might trap itself beside it wasn't sought. Only the nearest neighbours are listed, so longer bonds may be left out."], "structure": {"cell": {"a": 27.809, "b": 3.895, "c": 13.492, "beta": 113.83}, "sites": [["Ge", "2a", 0, 0, 0], ["Ge", "2a", 0.028, 0, 0.3565], ["Ge", "2a", 0.1241, 0, 0.4375], ["Ge", "2a", 0.4036, 0, 0.1725], ["Ge", "2a", 0.528, 0, 0.6073], ["Ge", "2a", 0.6534, 0, 0.0443], ["Ge", "2a", 0.7478, 0, 0.6263], ["Ge", "2a", 0.7795, 0, 0.4808], ["Ge", "2a", 0.8702, 0, 0.0582], ["Ge", "2a", 0.9038, 0, 0.9169], ["Si", "2a", 0.0295, 0, 0.8557], ["Si", "2a", 0.1222, 0, 0.9321], ["Si", "2a", 0.1537, 0, 0.7935], ["Si", "2a", 0.1549, 0, 0.2944], ["Si", "2a", 0.2475, 0, 0.3697], ["Si", "2a", 0.2467, 0, 0.8731], ["Si", "2a", 0.279, 0, 0.2312], ["Si", "2a", 0.2797, 0, 0.7366], ["Si", "2a", 0.372, 0, 0.3137], ["Si", "2a", 0.3721, 0, 0.8071], ["Si", "2a", 0.4039, 0, 0.6694], ["Si", "2a", 0.497, 0, 0.7498], ["Si", "2a", 0.4976, 0, 0.2463], ["Si", "2a", 0.5304, 0, 0.1109], ["Si", "2a", 0.623, 0, 0.1881], ["Si", "2a", 0.6228, 0, 0.6863], ["Si", "2a", 0.6539, 0, 0.5482], ["Si", "2a", 0.7482, 0, 0.1236], ["Si", "2a", 0.7762, 0, 0.9805], ["Si", "2a", 0.8741, 0, 0.5619], ["Si", "2a", 0.9033, 0, 0.4206], ["Si", "2a", 0.9959, 0, 0.4966]], "relaxed_in": "r²SCAN", "starting_structure": "a calculated one from the Open Quantum Materials Database"}, "values": {"host_band_gap_eV": 1.05, "stable_charges": [0], "transition_levels": []}, "ground_state": {"method": "r²SCAN", "program": "our DFT code", "energy_above_hull_meV_per_atom": 7, "magnetic_order": "none"}, "notes_on_the_results": {"notes": ["Charges from +2 to −2 were calculated, in a supercell of 96 atoms whose images lie 11.7 Å apart. There, at one mean-value k-point, away from Γ, VASP relaxed 17 defect structures with PBEsol, and then, with r²SCAN, the best at each charge that the defect held. A relaxation stops, often at its first step in the second functional, once it is predicted to gain under 4 meV more in the first or 8 meV in the second, and that gain is counted. One that runs out of steps may have up to 50 meV left. The size correction (after Kumagai and Oba) uses a static permittivity of 12.6 to 12.7 by axis. Of three sites it is on the one that is lowest at a charge of 0, by 0.03 and 0.04 eV in PBEsol. Its other charges were started only there, and on another site its levels may differ. Of the ten sites that Ge has, only three were calculated.", "The defect is neutral at every Fermi level, with no level found in the gap. No positive state was found to be stable in the gap. No negative state was found to be stable in the gap.", "Counting from the valence-band top, the study from r²SCAN's energies, in the same gap, has no level in the gap.", "At a charge of 0, it has 1 Si at 2.54 Å and 3 Ge at 2.56 Å, where Ge had 1 Si at 2.39 Å and 3 Ge at 2.43 Å.", "The remaining notes are on the crystal's structure and ground state.", "At its size, the gap in r²SCAN is typically 20 to 40% too narrow, by our tests, and can be under half the real one."], "on_the_method": {"known_error": "This sort of defect wasn't checked systematically, but donors' levels deeper than 0.1 eV were 0.3 eV from measured ones on average, and anion vacancies' 0.5 eV."}}, "run_times": {"this_property": ["Our DFT code, r²SCAN single point (32 atoms, 20 k-points): 22 s on 4 vCPUs (AMD EPYC).", "Our DFT code, HSE06 single point with band energies (32 atoms, 20 k-points, bands at 3 k-points): 5.2 min on 32 vCPUs (AMD EPYC).", "Our DFT code, r²SCAN single point with band energies (32 atoms, 48 k-points, bands at 4 k-points): 17 s on 16 vCPUs (AMD EPYC).", "Our DFT code, r²SCAN DFPT Γ-point phonons, permittivity and Born charges with their ground state (32 atoms, 80 k-points, further k-points of its own for the field's response): 23 min on 16 vCPUs (AMD EPYC).", "pydefect, finite-size charge corrections, 12 runs: 3 to 4 s each on 4 vCPUs (AMD EPYC), summing to 41 s.", "Its runs, timed or not, include those on the perfect crystal, and the semilocal search for the defect's structures."]}}